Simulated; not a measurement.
{"formula": "K2TaF8", "space_group": "P-1", "property": "band gap", "method": {"name": "HSE06, without phonons or spin–orbit coupling, but for the values that name the coupling", "program": "dft", "known_error": "We have no test on such magnets, and in our tests on 44 magnetic insulators of 3d metals HSE06 missed the measured gap by 0.7 eV on average."}, "notes": ["The least direct gap is taken within one spin.", "That is with the moments along c, and is only an estimate, since a magnet's band edges may be other states in the two methods.", "Coordinates of k are in the reciprocal axes of the conventional cell.", "The remaining notes are on the crystal's structure and ground state.", "r²SCAN can choose the wrong magnetic order, or give one to a crystal that really has none."], "caution": "The crystal's structure or ground state is in some doubt; see the notes after the results.", "structure": {"cell": {"a": 4.694, "b": 5.44, "c": 8.542, "alpha": 85.89, "beta": 75.65, "gamma": 85.3}, "sites": [["K", "2i", 0.5625, 0.5439, 0.7186], ["Ta", "1a", 0, 0, 0], ["F", "2i", 0.135, 0.154, 0.1586], ["F", "2i", 0.1201, 0.4439, 0.5777], ["F", "2i", 0.2336, 0.7022, 0.0272], ["F", "2i", 0.319, 0.1145, 0.8334]], "relaxed_in": "r²SCAN", "starting_structure": "a calculated one from the Alexandria database"}, "values": {"band_gap_eV": 4.38, "gap_type": "indirect, but nearly direct", "valence_top_at": "zone-boundary point k = (0, 0, 0.5)", "conduction_bottom_at": "zone-boundary point k = (0.5, 0, 0.5)", "least_direct_gap_eV": 4.39, "least_direct_gap_at": "zone-boundary point k = (0.5, 0, 0.5)", "band_gap_with_spin_orbit_eV": 4.38, "sizes_of_the_largest_moments_within_atomic_spheres_μB": {"F": 0.48}}, "ground_state": {"method": "r²SCAN", "program": "dft", "energy_above_hull_meV_per_atom": 82, "band_gap_eV": 2.43, "band_gap_with_spin_orbit_eV": 2.43, "magnetic_order": "ferromagnetic", "kind_of_order_is_decided_in_this_method": false}, "notes_on_the_results": {"notes": ["Both edges belong to the minority spin.", "Spin–orbit coupling doesn't change the gap in r²SCAN on this structure, and so is taken not to change HSE06's.", "The remaining notes are on the crystal's structure and ground state.", "The crystal's relaxation moved far from the starting structure.", "Started from a learned potential's guess instead, DFT relaxes the crystal into another form, with space group P-1 and 15.34 Å³ per atom, which is 11 meV per atom lower, and which the energy above the hull doesn't count.", "The magnetic order is undecided, since the lowest states are too close to rank with confidence."]}, "run_times": {"this_property": ["HSE06 single point with band energies (11 atoms, 36 k-points, bands at 6 k-points, spin-polarised): 18 s on 16 vCPUs (AMD EPYC)."]}}